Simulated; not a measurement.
{"formula": "Li4Co3Sn3Sb2O16", "space_group": "Cm", "property": "Mössbauer parameters", "of": {"nucleus": "119Sn"}, "method": {"name": "r²SCAN", "program": "dft", "known_error": "In our tests its isomer shifts missed 27 measured ones by 0.12 mm/s on average, and its splittings were typically a quarter off, and too large for tin(II)."}, "notes": ["The parameters are for atoms at rest. Velocities are for the γ ray of 23.87 keV. They are calculated without the U, on the structure and in the magnetic order that r²SCAN+U gave. The splitting has the sign of eQVzz, for the excited level's tabulated quadrupole moment Q of −132 mb (Stone, IAEA, INDC(NDS)-0833, 2021). A site's number counts its element's sites in the structure's order.", "The hyperfine field rests on the calculated magnetic order, leaves out its orbital and dipolar parts, and isn't given as a value. At Sb in Pd₂MnSb it was 15% too large (Phys. Rev. C 13, OSTI 7362589).", "The isomer shift is against CaSnO₃ or SnO₂, from the density at the nucleus by a straight line that is fitted to the measured shifts of 27 sites. How well it ranks similar crystals hasn't been tested.", "Spin–orbit coupling is left out, which can move the gradients at and beside Sn and Sb. In our tests it moved some heavy elements' by next to nothing, and Bi's in Bi₂Se₃ by over half.", "The gradients are those of the magnetic state, whose order, uneven filling of the orbitals or slight distortion can give a site a gradient or an asymmetry that the structure's symmetry forbids.", "The remaining notes are on the crystal's structure and ground state.", "In our tests on oxides, the gap in r²SCAN with a U missed measured ones by 0.5 eV on average, and was about as often too wide as too narrow.", "r²SCAN+U can choose the wrong magnetic order, or give one to a crystal that really has none."], "caution": "The crystal's structure or ground state is in some doubt; see the notes after the results.", "values": {"sites": {"Sn1": {"isomer_shift_mm_per_s": 0.39, "quadrupole_splitting_mm_per_s": 1.69, "Vzz_1e21_V_per_m2": -20.2, "asymmetry": 0.21, "Vzz_axis": "towards a neighbouring O", "contact_hyperfine_field_T": null}, "Sn2": {"isomer_shift_mm_per_s": 0.24, "quadrupole_splitting_mm_per_s": 0.79, "Vzz_1e21_V_per_m2": -8.8, "asymmetry": 0.7, "Vzz_axis": "towards a neighbouring O", "contact_hyperfine_field_T": null}}, "mean_isomer_shift_mm_per_s": 0.29}, "structure": {"cell": {"a": 10.64, "b": 6.082, "c": 9.657, "beta": 90.89}, "sites": [["Li", "2a", 0, 0, 0], ["Li", "2a", 0.0852, 0, 0.542], ["Li", "2a", 0.3378, 0, 0.6007], ["Li", "2a", 0.6632, 0, 0.0857], ["Co", "2a", 0.1619, 0, 0.2764], ["Co", "4b", 0.0747, 0.2593, 0.7868], ["Sn", "2a", 0.8222, 0, 0.7794], ["Sn", "4b", 0.4058, 0.2483, 0.2884], ["Sb", "2a", 0.3194, 0, 0.0043], ["Sb", "2a", 0.6517, 0, 0.5126], ["O", "2a", 0.1584, 0, 0.9083], ["O", "2a", 0.3277, 0, 0.3968], ["O", "2a", 0.4725, 0, 0.1532], ["O", "2a", 0.512, 0, 0.6424], ["O", "2a", 0.6654, 0, 0.8885], ["O", "2a", 0.8119, 0, 0.3919], ["O", "2a", 0.9877, 0, 0.1889], ["O", "2a", 0.9894, 0, 0.6944], ["O", "4b", 0.0753, 0.2511, 0.4009], ["O", "4b", 0.2342, 0.276, 0.6368], ["O", "4b", 0.2558, 0.2224, 0.1485], ["O", "4b", 0.4036, 0.2455, 0.9065]], "relaxed_in": "r²SCAN+U (U = 2.3 eV on Co)", "starting_structure": "a calculated one from the Alexandria database"}, "ground_state": {"method": "r²SCAN+U", "program": "dft", "energy_above_hull_meV_per_atom": 31, "magnetic_order": "antiferromagnetic"}, "notes_on_the_results": {"notes": ["At Sn1 the calculation gives a contact hyperfine field of size 0.1 T.", "At Sn2 the calculation gives a contact hyperfine field of size 0.8 to 2.5 T.", "By Löwdin's projections, Sn1's valence shell holds 0.87 s and 1.50 p electrons, of which the p orbital along the axis of Vzz holds 0.51 electrons, and the two across it 0.50 each on average; Sn2's valence shell holds 0.83 s and 1.49 p electrons, of which the p orbital along the axis of Vzz holds 0.50 electrons, and the two across it 0.49 each on average. These counts move charge from anions to cations, so they compare only between sites with like neighbours, and to about 0.03 electron. In our tests an imbalance of under 0.2 electron followed the gradient poorly. In a few test crystals an s electron was worth about +3.6 mm/s of shift, and a p electron −0.4.", "The remaining notes are on the crystal's structure and ground state.", "The electrons with a U may settle in several states, and this is the lowest that a search found in this cell."]}, "run_times": {"this_property": ["r²SCAN single point, 3 runs (56 atoms, spin-polarised): from 3.3 min (18 k-points) to 12 min (60 k-points) on 16 vCPUs (Intel Xeon), summing to 25 min.", "r²SCAN single point with electric field gradients (56 atoms, 60 k-points, spin-polarised): 12 min on 16 vCPUs (Intel Xeon).", "Together these used 9.7 vCPU-hours."]}}